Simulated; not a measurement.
{"material": "amorphous Al₅₆Zr₂₆Hf₁₈ oxide", "nominal_atomic_percent": {"Al": 20.59, "Hf": 6.62, "O": 63.24, "Zr": 9.56}, "how_its_cells_were_made": "The learned potential PET-MAD-S 1.6 cooled 6 melts of about 99 atoms (starting temperature 3700 to 4300 K) at 82 to 94 K/ps, with its pressure corrected to DFT's, to 45% of their starting temperature, and then to 300 K in a few ps. VASP, in r²SCAN+rVV10 without spin, then relaxed each glass's atoms and volume at 0 K. Springs kept the hot anions from pairing. So fast a quench leaves more disorder than a real glass has, and the composition may really crystallise or unmix.", "cell": "Number 5 of 6. One cell's values scatter about the glass's.", "atoms_in_the_cell": {"Al": 20, "Hf": 7, "O": 62, "Zr": 9}, "structure": {"method": "A learned potential's quench, last relaxed in r²SCAN+rVV10 by our DFT code.", "cubic_cell_side_angstrom": 10.376, "positions_angstrom": {"Al": [[1.05, 5.45, 1.51], [3.31, 9.35, 0.44], [7.65, 10.28, 4.21], [5.13, 3.66, 3.04], [5.66, 7.71, 5.24], [1.12, 3.71, 9.25], [6.11, 1.49, 1.97], [0.57, 3.25, 3.12], [0.16, 8.44, 0.61], [0.89, 5.92, 4.51], [0.16, 10.11, 6.83], [3.26, 5.86, 0.03], [8.8, 7.44, 8.57], [5.56, 9.08, 2.03], [1.82, 8.12, 8.58], [0.12, 0.27, 2.88], [1.55, 0.8, 9.26], [1.8, 8.77, 5.06], [9.54, 2.19, 5.16], [0.09, 5.7, 7.45]], "Hf": [[8.71, 7.77, 5.56], [2.34, 2.52, 6.39], [6.21, 4.65, 9.15], [6.96, 10.02, 7.3], [3.62, 9.94, 6.85], [7.96, 4.79, 4.61], [8.72, 2.75, 8.06]], "O": [[4.48, 2.01, 2.86], [9.15, 3.24, 3.59], [3.91, 3.81, 6.06], [3.08, 6.73, 8.84], [8.68, 8.89, 7.38], [9.11, 8.49, 9.96], [0.89, 2.82, 5.0], [1.41, 9.69, 3.52], [8.58, 8.62, 3.62], [7.05, 9.05, 5.41], [5.5, 7.85, 3.38], [10.06, 4.31, 8.4], [1.34, 4.84, 3.22], [4.22, 5.05, 2.92], [2.53, 6.55, 1.5], [1.77, 8.57, 0.04], [0.11, 8.72, 5.69], [7.27, 6.59, 9.16], [0.87, 9.79, 8.42], [7.1, 1.12, 5.61], [6.74, 3.34, 7.56], [1.25, 1.67, 2.69], [3.9, 1.4, 5.48], [3.6, 9.32, 4.84], [2.8, 0.72, 0.15], [7.16, 8.58, 1.34], [0.42, 2.1, 9.38], [4.85, 3.16, 9.54], [10.21, 6.88, 1.47], [5.0, 5.73, 10.34], [7.95, 3.72, 9.85], [8.91, 6.35, 7.02], [7.97, 0.95, 8.76], [9.71, 1.32, 6.77], [2.42, 8.22, 6.84], [5.72, 0.49, 0.55], [6.62, 9.21, 9.12], [6.24, 3.67, 4.47], [9.27, 0.7, 4.12], [2.81, 1.32, 8.04], [8.0, 1.46, 1.4], [10.3, 3.97, 1.43], [1.92, 4.69, 0.08], [2.21, 3.92, 7.88], [3.8, 9.69, 2.19], [1.72, 0.3, 6.01], [0.34, 7.03, 8.6], [7.03, 6.49, 5.15], [5.3, 0.87, 7.57], [4.68, 8.18, 0.61], [1.28, 5.62, 6.17], [1.91, 7.25, 4.13], [9.91, 9.91, 1.39], [3.76, 9.34, 8.92], [5.22, 5.76, 7.74], [4.23, 6.59, 5.28], [9.54, 6.2, 4.37], [6.36, 0.09, 3.05], [6.3, 3.26, 1.8], [5.33, 8.53, 6.95], [8.75, 3.56, 6.06], [7.79, 5.31, 2.53]], "Zr": [[3.08, 0.58, 3.58], [3.7, 6.86, 3.18], [3.42, 5.69, 6.88], [8.33, 7.24, 2.26], [5.34, 7.61, 9.08], [5.65, 2.51, 6.06], [7.95, 10.15, 0.13], [8.34, 3.46, 1.44], [4.52, 1.3, 9.45]]}}, "density": {"method": "The volume that VASP's r²SCAN+rVV10 gave after the learned potential's quench.", "known_error": "It was 4% from the measured density (root mean square) in 45 oxide glasses and dense films.", "g_per_cm3": 5.35}, "thermal_conductivity": {"method": "Calculated by the harmonic theory of Allen and Feldman, in r²SCAN+rVV10 without spin, by our plane-wave PAW DFT code. That relaxed the cell's atoms again at its volume, to 0.003 eV/Å, and found its force constants by perturbation theory, at 500 eV and Γ. They were interpolated to 4×4×4 wavevectors, with the long-ranged forces of the Born charges. A mode's diffusivity sums its couplings to the others by the heat flux, and we gave that sum's delta function a Gaussian's standard deviation of 1.4 meV, which is four spacings of the lower half of the modes. The modes have Bose–Einstein statistics, and the structure is frozen at every temperature. Anharmonicity, the long free paths of sound waves, any electrons' heat and a film's interfaces are left out.", "known_error": "It usually reads low, and it failed its check on films. For about 55 bulk oxide glasses at room temperature, it gave a median 0.8 of the measured value, and 0.65 to 1.1 for eight in ten. About a quarter of those were measured as diffusivities, which we multiplied by our own heat capacities. For 19 oxide and nitride films the median was 0.8 too, but that range was 0.5 to 1.6, and it predicted the changes between one laboratory's films no better than assuming none. In–Zn and In–Ga–Zn oxides read 0.45 to 0.75, and no oxide of Hf or Zr could be checked. Other temperatures are nearly unchecked, and the cold values can be much lower still, as Si₃N₄'s was at 100 K.", "at_300_k_w_per_m_k": 1.08, "along_x_y_and_z_at_300_k_w_per_m_k": [0.997, 1.2, 1.03], "by_temperature_w_per_m_k": {"100 K": 0.443, "150 K": 0.67, "200 K": 0.847, "250 K": 0.979, "300 K": 1.08, "400 K": 1.2, "500 K": 1.27, "600 K": 1.32}}, "dielectric_response": {"method": "Perturbation theory in r²SCAN+rVV10 by our DFT code, on a shifted 2×2×2 mesh, with the ions' part from the harmonic modes at Γ. One soft mode can dominate that part in a cell.", "known_error": "These weren't themselves checked against measurements. In 356 oxide cells both constants were a median 2% above those of a method in VASP, whose static constant erred by about 25% against measured oxides. That one was 1.6 to 1.8 times too high for five of nine films with much La or Zr, and only 0.4 to 0.6 of the four highest measured constants, those of Nb₂O₅, SrTa₂O₆, LaLuO₃ and a bismuth borate.", "electronic_dielectric_constant": 3.7, "static_dielectric_constant": 15.2, "mean_born_charges_e": {"Al": 2.95, "Hf": 4.72, "O": -2.2, "Zr": 4.9}}, "run_times": ["r²SCAN+rVV10 relaxation, perturbation theory with a field and Allen–Feldman sums in our DFT code (98 atoms): 440 s on 16 vCPUs (AMD EPYC)."]}